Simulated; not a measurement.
{"formula": "La2Co4GaGe3", "space_group": "P-4m2", "property": "relaxed structure and formation energy", "method": {"name": "r²SCAN", "program": "dft", "known_error": "On magnetic metals in our tests, it missed measured formation enthalpies by 0.08 eV per atom and volumes by 2% on average. Its competing phases and elements may have used any of our builds. Put on one zero, their energies agreed within 0.13 meV per atom in nine of ten, but about one magnetic run in fifty ended in another state."}, "notes": ["A learned potential took the relaxation's first steps, and DFT finished it. No distortion of lower symmetry was looked for, except any that an order of spins or orbitals brings, so the crystal may be unstable against one.", "The hull is built from a list of measured and predicted phases of these elements, in the same method. Most of those were relaxed by a learned potential and then loosely by DFT, which in a few left the potential's cell as it was.", "In our tests the cohesive energies of 22 transition metals missed by 0.4 eV per atom on average, and a compound carries its elements' errors in proportion.", "The states at the Fermi level are averaged over about 0.1 eV.", "A label such as Co1 counts that element's sites, in the structure's order.", "Our list of phases has no other structure of this formula, so none was compared.", "r²SCAN puts the magnetic metals Cr, Fe and Co too low in energy beside many of their compounds, so one that has been made can seem unstable, most of all where that element is among its competing phases. In our tests, the formation energies of CoSb, Co₂P, Zr₂Co, HfCo₂, FeGe, FeSi and Cr₃Si lay about 0.1 to 0.2 eV per atom above measured ones, but those of Pt's alloys with Cr or Fe (CrPt₃, FePt, FePt₃ and Fe₃Pt) lay about as far below.", "r²SCAN can give a metal moments that are too large, or that the real one lacks, and can choose the wrong order."], "caution": "Some of these results are doubtful; see the notes after them.", "structure": {"cell": {"a": 4.17, "c": 9.956}, "sites": [["La", "2g", 0, 0.5, 0.252], ["Co", "1a", 0, 0, 0], ["Co", "1b", 0.5, 0.5, 0], ["Co", "2g", 0, 0.5, 0.6278], ["Ga", "1c", 0.5, 0.5, 0.5], ["Ge", "1d", 0, 0, 0.5], ["Ge", "2g", 0, 0.5, 0.8737]], "relaxed_in": "r²SCAN", "before_relaxation": {"source": "a guess, made by putting other elements into a known structure and scaling its cell", "space_group": "P-4m2", "cell": {"a": 4.097, "c": 9.906}, "sites": [["La", "2g", 0, 0.5, 0.254], ["Co", "1a", 0, 0, 0], ["Co", "1b", 0.5, 0.5, 0], ["Co", "2g", 0, 0.5, 0.6315], ["Ga", "1c", 0.5, 0.5, 0.5], ["Ge", "1d", 0, 0, 0.5], ["Ge", "2g", 0, 0.5, 0.8709]]}}, "values": {"formation_energy_eV_per_atom": -0.436, "energy_above_hull_meV_per_atom": 92, "cohesive_energy_eV_per_atom": 4.56, "band_gap_eV": 0.0, "states_at_fermi_level_per_eV_per_atom": 0.69, "unenhanced_sommerfeld_coefficient_mJ_per_K2_per_mol_of_atoms": 1.62, "density_g_per_cm3": 7.68, "volume_Å3_per_atom": 17.31, "magnetic_order": "antiferromagnetic", "kind_of_order_is_decided_in_this_method": true, "net_moment_μB_per_formula_unit": 0.0, "dimensions_of_bonding": 3, "is_polar": false, "nearest_neighbours_Å": {"Co–Ge": 2.43, "Co–Ga": 2.44, "La–Co": 3.18}, "neighbours": {"La": "8 Co (4 at 3.18 and 4 at 3.26 Å), 6 Ge (4 at 3.20 and 2 at 3.23 Å) and 2 Ga at 3.23 Å [1 more Ge at 3.77 Å]", "Co1 and Co2": "4 Ge at 2.43 Å, 4 Co at 2.95 Å and 4 La at 3.26 Å", "Co3": "2 Ga at 2.44 Å, 3 Ge (2 at 2.44 and 1 at 2.45 Å) and 4 La at 3.18 Å", "Ga": "4 Co at 2.44 Å, 4 Ge at 2.95 Å and 4 La at 3.23 Å", "Ge1": "4 Co at 2.44 Å, 4 Ga at 2.95 Å and 4 La at 3.23 Å [distorted cuboctahedron]", "Ge2": "5 Co (4 at 2.43 and 1 at 2.45 Å) and 4 La at 3.20 Å [1 more La at 3.77 Å]"}, "shortest_distances_of_other_pairs_Å": {"Ge–Ge": 3.88}, "lowest_mixture_of_other_formulas": [{"formula": "LaCo2Ge2", "space_group": "I4/mmm", "share_of_atoms": 0.667, "formation_energy_eV_per_atom": -0.537, "structure_is_from": "the Materials Project"}, {"formula": "La2Ga3Ge", "space_group": "Pmm2", "share_of_atoms": 0.2, "formation_energy_eV_per_atom": -0.85, "structure_is_from": "Alexandria"}, {"formula": "Co", "share_of_atoms": 0.133}], "energy_above_that_mixture_meV_per_atom": 92}, "notes_on_the_results": {"notes": ["The formation energy is relative to double hcp La, ferromagnetic fcc Co (lower in r²SCAN than its usual form), α-Ga and diamond Ge.", "In its magnetic order, a distortion strains the crystal by up to 0.4% and shifts atoms by up to 0.05 Å, which is averaged out in the structure that is given."]}, "run_times": {"relaxation_and_ground_state": ["The learned potential PET-OMat, first guess at the structure, which DFT may not use (10 atoms): 7 s on 4 vCPUs (AMD EPYC).", "r²SCAN single point, 2 runs (10 atoms, spin-polarised): 3.1 min (64 k-points) and 5.0 min (256 k-points, light settings) on 4 vCPUs (AMD EPYC).", "r²SCAN relaxation, 3 runs (spin-polarised): from 69 s (10 atoms, 256 k-points, 6 steps) to 83 s (20 atoms, 128 k-points, 6 steps) on 16 vCPUs (AMD EPYC), summing to 3.8 min.", "r²SCAN single point, 6 runs (10 atoms, 256 k-points, light settings): from 15 s to 89 s (spin-polarised) on 4 vCPUs (AMD EPYC), summing to 3.7 min.", "r²SCAN single point, 10 runs (spin-polarised): from 19 s (20 atoms, 128 k-points, light settings) to 93 s (20 atoms, 280 k-points) on 16 vCPUs (AMD EPYC), summing to 5.4 min.", "r²SCAN single point with band energies (20 atoms, 280 k-points, bands at 216 k-points, spin-polarised): 3.1 min on 16 vCPUs (AMD EPYC).", "Together these used 4.0 vCPU-hours."]}}